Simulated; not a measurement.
{"formula": "Ni2CoS4", "space_group": "Imma", "property": "relaxed structure and formation energy", "method": {"name": "r²SCAN", "program": "dft", "known_error": "On compounds other than oxides and halides in our tests, it missed measured formation enthalpies by 0.06 eV per atom and volumes by 1.6% on average. Its competing phases and elements may have used any of our builds. Put on one zero, their energies agreed within 0.13 meV per atom in nine of ten, but about one magnetic run in fifty ended in another state."}, "notes": ["A learned potential took the relaxation's first steps, and DFT finished it. No distortion of lower symmetry was looked for, except any that an order of spins or orbitals brings, so the crystal may be unstable against one.", "The hull is built from a list of measured and predicted phases of these elements, in the same method. Most of those were relaxed by a learned potential and then loosely by DFT, which in a few left the potential's cell as it was.", "In our tests the cohesive energies of 22 transition metals missed by 0.4 eV per atom on average, and a compound carries its elements' errors in proportion.", "The states at the Fermi level are averaged over about 0.1 eV.", "A label such as Ni1 counts that element's sites, in the structure's order.", "The relaxed crystal is itself among the listed phases, one from the Materials Project."], "values": {"formation_energy_eV_per_atom": -0.526, "energy_above_hull_meV_per_atom": 0, "cohesive_energy_eV_per_atom": 4.22, "band_gap_eV": 0.0, "states_at_fermi_level_per_eV_per_atom": 0.44, "unenhanced_sommerfeld_coefficient_mJ_per_K2_per_mol_of_atoms": 1.03, "density_g_per_cm3": 4.96, "volume_Å3_per_atom": 14.55, "magnetic_order": "none", "dimensions_of_bonding": 3, "is_polar": false, "nearest_neighbours_Å": {"Ni–S": 2.16, "Co–S": 2.24}, "neighbours": {"Ni1": "6 S at 2.27 Å [NiS₆ octahedron, angles 85 to 95°]", "Ni2": "4 S (2 at 2.16 and 2 at 2.17 Å) [NiS₄ tetrahedron]", "Co": "6 S at 2.24 Å [CoS₆ octahedron, angles 86 to 94°]", "S1": "2 Ni at 2.17 and 2.27 Å and 2 Co at 2.24 Å", "S2": "3 Ni (1 at 2.16 and 2 at 2.27 Å) and 1 Co at 2.24 Å"}, "shortest_distances_of_other_pairs_Å": {"Co–Co": 3.29, "Ni–Co": 3.3, "Ni–Ni": 3.32}, "lowest_mixture_of_other_formulas": [{"formula": "Ni3Co3S8", "space_group": "R-3m", "share_of_atoms": 0.667, "formation_energy_eV_per_atom": -0.536, "structure_is_from": "Alexandria"}, {"formula": "Ni3S4", "space_group": "Fd-3m", "share_of_atoms": 0.333, "formation_energy_eV_per_atom": -0.484, "structure_is_from": "the Materials Project"}], "energy_above_that_mixture_meV_per_atom": -7}, "measured": ["Measured on CoNi2S4 (spinel, Fd-3m): band gap 0 eV (metallic, no gap)."], "structure": {"cell": {"a": 6.578, "b": 6.633, "c": 9.339}, "sites": [["Ni", "4a", 0, 0, 0], ["Ni", "4e", 0, 0.25, 0.6257], ["Co", "4c", 0.25, 0.25, 0.25], ["S", "8h", 0, 0.0201, 0.2427], ["S", "8i", 0.235, 0.25, 0.0101]], "relaxed_in": "r²SCAN", "before_relaxation": {"source": "a calculated one from the Materials Project", "space_group": "Imma", "cell": {"a": 6.578, "b": 6.631, "c": 9.338}, "sites": [["Ni", "4a", 0, 0, 0], ["Ni", "4e", 0, 0.25, 0.6256], ["Co", "4c", 0.25, 0.25, 0.25], ["S", "8h", 0, 0.0201, 0.2428], ["S", "8i", 0.2349, 0.25, 0.0101]]}}, "notes_on_the_results": {"notes": ["Through its 6 S, Ni1 shares edges with 2 Ni and 4 Co, and corners with 6 Ni (Ni–S–Ni 121 to 122°). Through its 4 S, Ni2 shares corners with 6 Ni (Ni–S–Ni 121 to 122°) and 6 Co. Through its 6 S, Co shares edges with 4 Ni and 2 Co, and corners with 6 Ni.", "The formation energy is relative to ferromagnetic fcc Ni, ferromagnetic fcc Co (lower in r²SCAN than its usual form) and orthorhombic S₈.", "Learned potentials relaxed some other structures of this formula and put them higher, and DFT didn't calculate them. The nearest are in space groups Fd-3m and Fdd2, and are estimated to lie about 60 and 100 meV per atom higher.", "No lower state came from starting with parallel or opposed spins. The first, coarse run had moments, which died in the relaxation."]}, "run_times": {"relaxation_and_ground_state": ["The learned potential PET-OMat, first guess at the structure, which DFT may not use (14 atoms): 7 s on 4 vCPUs (AMD EPYC).", "r²SCAN single point, 6 runs (14 atoms): from 18 s (180 k-points, light settings) to 35 s (5×5×5 k-mesh, spin-polarised, light settings) on 4 vCPUs (Intel Xeon), summing to 2.5 min.", "r²SCAN single point, 18 runs: from 8 s (14 atoms, 180 k-points, spin-polarised, light settings) to 40 s (14 atoms, 5×5×5 k-mesh, spin-polarised, light settings) on 16 vCPUs, summing to 6.3 min.", "r²SCAN relaxation, 2 runs (14 atoms, 192 k-points, spin-polarised, 5 steps): 13 to 14 s each on 16 vCPUs (AMD EPYC).", "r²SCAN single point, 2 runs (14 atoms, spin-polarised, light settings): 4.8 min (5×5×5 k-mesh) and 4.9 min (144 k-points) on 4 vCPUs (Intel Xeon).", "r²SCAN single point, 2 runs (spin-polarised, light settings): 83 s (14 atoms, 5×5×5 k-mesh) and 2.9 min (28 atoms, 72 k-points) on 16 vCPUs (AMD EPYC).", "r²SCAN single point with band energies (14 atoms, 6×6×6 k-mesh, bands at 176 k-points): 10 s on 16 vCPUs (AMD EPYC).", "Together these used 3.8 vCPU-hours."]}}